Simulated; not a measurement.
{"formula": "Sc2Ta4C3P3", "space_group": "C2/c", "property": "plasma frequency and Fermi velocity", "method": {"name": "r²SCAN", "program": "The DFT code and BoltzTraP2 26.3.1", "known_error": "In our tests on 28 metals, its plasma frequencies missed the measured ones by 13% in the median and were mostly too high, most of all in the magnets Fe and FeSn, at 1.7 and 2.6 times the measured."}, "notes": ["BoltzTraP2 interpolated the bands from 3944 irreducible k-points. The sums over the Fermi surface are at 300 K, without spin–orbit coupling. The plasma frequency is Drude's, unscreened. All electrons are taken to have one mean free path λ, which isn't calculated. Correlations that make electrons heavier are left out."], "values": {"plasma_frequency_eV": 3.17, "rms_fermi_velocity_1e5_m_per_s": 4.53, "resistivity_times_mean_free_path_1e-16_ohm_m2": 22.9, "lowest_plasma_frequency_eV": 2.31, "highest_plasma_frequency_eV": 3.57, "resistivity_times_mean_free_path_along_best_axis_1e-16_ohm_m2": 18.1, "resistivity_times_mean_free_path_along_worst_axis_1e-16_ohm_m2": 42.3}, "structure": {"cell": {"a": 9.938, "b": 5.746, "c": 12.138, "beta": 105.86}, "sites": [["Sc", "8f", 0.045, 0.081, 0.8932], ["Ta", "8f", 0.1163, 0.4115, 0.0998], ["Ta", "8f", 0.2193, 0.419, 0.4002], ["C", "4c", 0.25, 0.25, 0], ["C", "8f", 0.0855, 0.2564, 0.5], ["P", "4e", 0, 0.576, 0.25], ["P", "8f", 0.1705, 0.0869, 0.2507]], "relaxed_in": "r²SCAN", "starting_structure": "a calculated one from the Open Quantum Materials Database"}, "ground_state": {"method": "r²SCAN", "program": "dft", "energy_above_hull_meV_per_atom": 96, "magnetic_order": "none"}, "notes_on_the_results": {"notes": ["The plasma frequency is 3.57 eV along b, 3.48 along a and 2.31 normal to the ab plane, with a root mean square of 3.17. On their own k-mesh, these sums have 0.26 states per eV and atom at the Fermi level.", "The resistivity times λ is 18.1 × 10⁻¹⁶ Ω m² along b, 19.3 along a and 42.3 normal to the ab plane, with a harmonic mean of 22.9."]}, "run_times": {"this_property": ["r²SCAN single point with band energies, 13 runs (24 atoms, 144 k-points): from 50 s (bands at 179 k-points) to 2.4 min (bands at 986 k-points) on 16 vCPUs, summing to 19 min.", "BoltzTraP2, band interpolation and Boltzmann transport, 4 runs (24 atoms, 9 bands): from 4 s (481 irreducible k-points) to 9 s (1,392 irreducible k-points) on 4 vCPUs (AMD EPYC), summing to 23 s.", "BoltzTraP2, band interpolation and Boltzmann transport (24 atoms, 9 bands, 3,944 irreducible k-points): 51 s on 32 vCPUs (AMD EPYC).", "Together these used 5.5 vCPU-hours."]}}